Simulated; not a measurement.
{"formula": "Zr4InC2Bi", "space_group": "P-6m2", "property": "Bader charges", "method": {"name": "r²SCAN, with Bader's analysis of the density", "program": "our DFT code", "known_error": "In our tests on over 100 crystals, our DFT code's and VASP's mean charges of an element differed by 0.01 e in the median, and by about 0.3 e at most, in perchlorates, where our DFT code's match a calculation with all the electrons."}, "notes": ["A Bader charge is not an oxidation state: in a salt it's usually smaller, and in an alloy it also counts how the atoms share the space.", "Our own script averages the atoms' charges, and gives any maximum of the density on a bond between two like atoms of a non-metal or metalloid to those atoms.", "Electrons between the atoms, as in an electride, count as an atom's unless the density has a maximum there.", "The values leave out spin–orbit coupling."], "values": {"mean_charges_e": {"Zr": 1.59, "In": -0.96, "C": -2.24, "Bi": -0.92}, "mean_basin_volumes_Å3": {"Zr": 14.6, "In": 29.9, "C": 15.3, "Bi": 30.0}}, "structure": {"cell": {"a": 3.411, "c": 14.766}, "sites": [["Zr", "2g", 0, 0, 0.3344], ["Zr", "2h", "1/3", "2/3", 0.169], ["In", "1a", 0, 0, 0], ["C", "2i", "2/3", "1/3", 0.2517], ["Bi", "1d", "1/3", "2/3", 0.5]], "relaxed_in": "r²SCAN", "starting_structure": "a calculated one from the Open Quantum Materials Database"}, "ground_state": {"method": "r²SCAN", "program": "our DFT code", "energy_above_hull_meV_per_atom": 17, "magnetic_order": "none"}, "run_times": {"this_property": ["Our DFT code, r²SCAN single point with Bader charges (8 atoms, 900 k-points): 27 s on 4 vCPUs (AMD EPYC)."]}}